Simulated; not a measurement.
{"formula": "MgAlO(PO4)", "space_group": "P2_1/c", "property": "elastic stiffness", "method": {"name": "r²SCAN, from the stresses under strains of about 1% with the atoms relaxed, at 0 K", "program": "dft", "known_error": "In our tests of r²SCAN on semiconductors and insulators without moments, the bulk modulus was typically 6% from the measured one (167 crystals), and the shear modulus 4%, mostly too high (57)."}, "notes": ["The constants are the independent ones, in Voigt's notation, with x along a and y in the plane of a and b.", "The first three moduli are a polycrystal's, as Hill's means of Reuss's and Voigt's bounds, and they give the sound speeds and the Debye temperature. The hydrostatic bulk modulus is a single crystal's, in the limit of zero pressure. The minimum conductivity is Cahill's estimate of what vibrations alone would carry in the same solid fully disordered, at high temperature, and isn't the crystal's.", "An elastically stable crystal can still have unstable vibrations.", "The remaining notes are on the crystal's structure and ground state.", "The gap in r²SCAN is typically 20 to 30% too narrow, by our tests."], "structure": {"cell": {"a": 7.111, "b": 10.342, "c": 5.454, "beta": 98.51}, "sites": [["Mg", "4e", 0.0154, 0.1421, 0.1162], ["Al", "4e", 0.36, 0.1747, 0.5573], ["P", "4e", 0.2188, 0.5983, 0.9327], ["O", "4e", 0.0857, 0.6846, 0.0599], ["O", "4e", 0.1107, 0.5457, 0.688], ["O", "4e", 0.2688, 0.2191, 0.2554], ["O", "4e", 0.2853, 0.015, 0.6069], ["O", "4e", 0.3914, 0.6768, 0.8819]], "relaxed_in": "r²SCAN", "starting_structure": "a calculated one from the Materials Project"}, "values": {"bulk_modulus_GPa": 90.3, "shear_modulus_GPa": 46.7, "young_modulus_GPa": 120, "poisson_ratio": 0.28, "elastically_stable": true, "elastic_constants_GPa": {"C11": 179, "C12": 54.2, "C13": 67.3, "C22": 164, "C23": 47.0, "C33": 140, "C44": 51.2, "C55": 33.6, "C66": 53.4, "C15": 2.0, "C25": -7.7, "C35": 12.8, "C46": 8.3}, "density_g_per_cm3": 2.72, "hydrostatic_bulk_modulus_GPa": 89.5, "bulk_modulus_bounds_GPa": [89.5, 91.2], "shear_modulus_bounds_GPa": [44.9, 48.6], "universal_anisotropy_index": 0.44, "bulk_over_shear_modulus": 1.93, "young_moduli_along_x_y_z_GPa": [140, 138, 105], "linear_compressibilities_along_x_y_z_per_TPa": [2.68, 3.83, 4.66], "longitudinal_sound_speed_km_per_s": 7.5, "transverse_sound_speed_km_per_s": 4.15, "mean_sound_speed_km_per_s": 4.62, "debye_temperature_K": 594, "minimum_lattice_thermal_conductivity_W_per_m_K": 1.6}, "measured": ["Measured on MgAlPO5 (α, monoclinic): density 2.708 g/cm³ (298 K, calculated from X-ray cell).", "Measured on MgAlPO5 (α, monoclinic): density 2.71 g/cm³ (calculated from X-ray cell)."], "ground_state": {"method": "r²SCAN", "program": "dft", "energy_above_hull_meV_per_atom": 0, "magnetic_order": "none"}, "run_times": {"this_property": ["r²SCAN relaxation in a fixed cell for the elastic constants, 9 runs (32 atoms, 48 k-points): from 11 s (2 steps) to 33 s (6 steps) on 16 vCPUs (AMD EPYC), summing to 3.6 min."]}}